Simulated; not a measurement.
{"formula": "Na2SiO3", "space_group": "Cmc2_1", "property": "the formation energy and the cohesive energy", "method": {"name": "the RPA on formation and cohesion, starting from the crystal as relaxed in r²SCAN", "program": "VASP 6.6.1", "as_run": ["VASP calculated the energy by the RPA, with exact exchange, on r²SCAN's orbitals, for the structure that r²SCAN relaxed, and moved no atom."], "by_quantity": ["formation energy, cohesive energy: RPA"], "in_general": "Exact exchange plus correlation in the random-phase approximation (RPA), on r²SCAN's orbitals, for the relaxed crystal, its elements and most free atoms, without vibrations. It takes metals and magnets. In our tests it missed 41 measured formation enthalpies by 0.05 eV per atom on average, and r²SCAN by 0.07. Twelve light insulators' cohesive energies were 0.1 to 0.4 eV per atom below the measurements in Goldzak et al. (2022). VASP gives the exchange and correlation energies. In a second check, our DFT code repeats them for the crystal and most elements, but no free atom. Our own scripts combine and extrapolate runs with several cutoffs, k-meshes, boxes and frozen cores.", "caveats": ["In our tests the RPA bound most nonmagnetic oxides and fluorides too weakly, usually by under 0.1 eV per atom, and at worst by about 0.2.", "The error is judged from the changes with the k-mesh and from tests against a second program. The cohesive energy's error also has an allowance for the free atoms, which is largest, and partly a guess, for an open d shell. Both errors leave out the RPA's own error.", "The RPA's orbitals, r²SCAN's and not PBEsol's, were chosen here partly because they matched measured energies and volumes slightly better, in tests that may have included this crystal.", "In our tests on seven salts of Na, the RPA's formation energies on r²SCAN's orbitals were lower in VASP than in a second program, by 0.02 to 0.04 eV per atom."]}, "notes": ["VASP calculated the energy by the RPA, with exact exchange, on r²SCAN's orbitals, for the structure that r²SCAN relaxed, and moved no atom.", "The exact exchange has a correction for the frozen outer core of Si, from separate runs with and without those shells in the valence.", "The error is judged from the changes with the k-mesh and from tests against a second program. The cohesive energy's error also has an allowance for the free atoms, which is largest, and partly a guess, for an open d shell. Both errors leave out the RPA's own error. Between two forms of one formula the elements cancel, which usually leaves an error of 0.01 to 0.025 eV per atom. The calculations went as far as 27 k-points for Na₂SiO₃, with reduced cutoffs on the finest mesh."], "caution": "Some of these results are doubtful; see the notes after them.", "structure": {"cell": {"a": 10.514, "b": 6.064, "c": 4.795}, "sites": [["Na", "8b", 0.1654, 0.1616, 0], ["Si", "4a", 0, 0.3418, 0.4611], ["O", "4a", 0, 0.4138, 0.1223], ["O", "8b", 0.1299, 0.2116, 0.5179]], "relaxed_in": "r²SCAN", "starting_structure": "a measured one from the Crystallography Open Database"}, "values": {"formation_energy_by_the_RPA_in_eV_per_atom": -2.62, "cohesive_energy_by_the_RPA_in_eV_per_atom": 4.93}, "notes_on_the_results": {"notes": ["Formation energy by the RPA: −2.62 ± 0.04 eV per atom, from bcc Na (space group Im-3m), Si (space group Fd-3m) and O₂ molecules, whose energies were found beforehand. In our tests on seven salts of Na, the RPA's formation energies on these orbitals were 0.02 to 0.04 eV per atom lower in VASP than in our DFT code, or 0.04 to 0.09 eV for each Na atom. Solid Na and Si are as r²SCAN+rVV10 relaxed them.", "r²SCAN itself gives a formation energy of −2.555 eV per atom. In our tests the RPA bound most nonmagnetic oxides and fluorides too weakly, usually by under 0.1 eV per atom, and at worst by about 0.2.", "Cohesive energy by the RPA: 4.93 ± 0.05 eV per atom, from free atoms, without zero-point motion. For comparison, it gives 1.00 for bcc Na, 4.46 for Si and 2.46 for O₂ molecules, in eV per atom.", "r²SCAN itself gives a cohesive energy of 5.11 eV per atom. On the same structure as the RPA, exact exchange alone gives 3.4 eV per atom."], "on_the_method": {"caveats": ["Formation energy by the RPA: −2.62 ± 0.04 eV per atom, from bcc Na (space group Im-3m), Si (space group Fd-3m) and O₂ molecules, whose energies were found beforehand. In our tests on seven salts of Na, the RPA's formation energies on these orbitals were 0.02 to 0.04 eV per atom lower in VASP than in our DFT code, or 0.04 to 0.09 eV for each Na atom."], "uncertainty_of_the_calculation": {"formation energy": "0.04 eV per atom", "cohesive energy": "0.05 eV per atom"}}}, "run_times": {"this_calculation": ["Choice of k-meshes: 1 s on 4 vCPUs (Intel Xeon).", "VASP, r²SCAN ground state, 4 runs (12 atoms): from 21 s (4 k-points) to 2.8 min (432 k-points) on 16 vCPUs (AMD EPYC), summing to 4.1 min.", "VASP, RPA@r²SCAN total energy with its ground state (12 atoms, 4 k-points, 540 eV cutoff, all bands, 360 eV response cutoff): 22 min on 32 vCPUs (AMD EPYC).", "VASP, EXX@r²SCAN energy with its ground state, 2 runs (12 atoms, 12 k-points): 36 to 40 s each on 16 vCPUs (Intel Xeon).", "VASP, RPA@r²SCAN total energy at reduced cutoffs with its ground state, 2 runs (12 atoms, 400 eV cutoff, bands to 220 eV, 150 eV response cutoff): 89 s (4 k-points) and 4.6 min (12 k-points) on 16 vCPUs.", "VASP, RPA@r²SCAN total energy at reduced cutoffs with its ground state (12 atoms, 3×3×3 k-mesh, 400 eV cutoff, bands to 220 eV, 150 eV response cutoff): 11 min on 32 vCPUs (AMD EPYC).", "Together these used 21 vCPU-hours."]}}